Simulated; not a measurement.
{"step": "PtCl2(CO)2* + H* → PtCl(CO)2* + HCl*", "covered_by": "H*, 4 in the cell, or 2.5 a nm²", "face": "PtSi(011)", "about": "Part of a network of reactions for the thermal atomic layer deposition of PtSi on itself. The slab was cut from the crystal at rev-vdW-DF2's lattice (a = 5.657, b = 3.626, c = 5.967 Å), and is 8.2 Å thick, with its lowest 50% of atoms held and Si outermost. In rev-vdW-DF2 it had the lowest surface energy of 37 endings of 9 low-index faces that aren't polar, each in its smallest cell, at chemical potentials midway between those of the film's equilibria with its two neighbouring solids. In rev-vdW-DF2's tests of this slab with Cl, CO and an adatom, a finer k-mesh than the energies' moved an energy of adsorption by up to 0.02 eV (1.4%), and more held layers by 0.11 eV (9.7%), where the percentages are of those energies' mean size.", "method": "Plane-wave PAW DFT in our DFT code. rev-vdW-DF2 made the structures and vibrations, from starts that learned potentials proposed, and r²SCAN+rVV10, optB88-vdW and RPBE are single points on those structures. optB88-vdW is close kin to rev-vdW-DF2, so their agreement shows little. RPBE has no dispersion, so it binds large fragments too weakly, to the slab and to each other. A star marks what is adsorbed. Energies are electronic, with no zero-point energy unless they say so. PET-MAD ran with D3 dispersion. The slab is Pt48Si48, with its lowest 48 atoms held, in a cell of 1.58 nm² by 25 Å, with a dipole correction. Its k-mesh is 2×2 shifted for structures and 2×2 shifted for energies, which are extrapolated from a Gaussian smearing of 0.2 eV. Each energy had a search for lower electronic states. rev-vdW-DF2's also tested for a magnet, and the other methods have spin only where it found one. In a bond or a structure the slab's atoms are marked (s) and the layer's (l), and z is from the slab's highest atom under the layer alone. Atoms count as bonded within 1.22 times the sum of their covalent radii plus 0.1 Å, and hollows of different stacking aren't told apart. Wavenumbers are with the slab held still, so by the reduced mass the stretch of a bond to one of its atoms is too low, by up to about half where that atom is much the lighter. The layer is held still too, so the stretch of a heavy atom's bond to one of its light atoms can be several times too low. The layer's copies are spectators, and whatever the equation names is added to them. Every structure has that same count, which stay whole on the slab but are arranged anew, and its energy is taken against the layer alone, as its own search arranged it, which needn't be the lowest way. What is added can squeeze the spectators into the rest of a small cell, which can cost more than on a wide face at this coverage. Only a metal atom that is added, bare or in a complex, may bond to spectators, and not if one of its ligands is their like. Any other bond to one counts as another species, and so as another step. Whether such a layer would form, or last at a process's temperature, isn't tested here. Each reactant and product is at its lowest found, in a cell of its own with the whole layer. But PtCl2(CO)2* was sought by landing the free molecule, so a lower form may lie behind a barrier. A path may pass through such a form, and the values still count from the given one.", "the_layer_alone_in_rev-vdW-DF2": {"copies_by_their_bonds": {"H to 1 Si": 4}}, "search": "The learned potential PET-MAD began 18 scans and 40 guesses with the bonds half made, tried tops in 112 further arrangements of the spectators, and refined the lowest. DFT tried 3 of its lowest paths, and a lower one may exist. Moves between sites, of the spectators too, are taken to be faster than the step.", "known_errors": ["Against 15 barriers of small molecules on Ru, Rh, Ir and NiAl, derived from measurements (three are those of functionals that match molecular beams, one of them RPBE), the mean absolute error was 0.41 eV (46% of the mean size) in rev-vdW-DF2, 0.50 (55%) in r²SCAN+rVV10, 0.35 (39%) in optB88-vdW and 0.16 (18%) in RPBE. On average rev-vdW-DF2 put the 7 from the gas 0.56 eV (77%) too low, the 5 splittings on the surface 0.29 eV (31%) too low and the 3 recombinations 0.28 eV (22%) too high. In rev-vdW-DF2, 29 differences between them of over 0.2 eV (0.87 on average) were 58% off, and 86% had the right sign. So rev-vdW-DF2 missed our pass mark (0.2 eV and 25%, with differences under 50% off and 85% right in sign). RPBE met it. Trends between faces are barely tested. No measured case had a halogen, a precursor or a large ligand, or was on Mo or a silicide.", "In all 26 whole reactions that were checked against tabulated enthalpies (of metal halides, carbonyls and RuO₄), all four methods put the way from the gaseous precursor to the film too far uphill, by a mean 1.6 to 1.9 eV a molecule (47% to 57% of the mean size). Their spread doesn't show this error, and how it's shared among the steps is unknown.", "That check is of clean faces. Among spectators only two values were checked, water's binding among O on Ru and CO's barrier to burning among O on Rh (with 0.44 of a layer, against the measured 0.5), and the mean absolute error was 0.18 eV (20% of the mean size) in rev-vdW-DF2, 0.33 (37%) in r²SCAN+rVV10, 0.18 (21%) in optB88-vdW and 0.27 (30%) in RPBE. These are too few for a pass.", "A lower arrangement may exist. A fragment that is no step's reactant has seldom had such a start.", "Of 161 random states and tops on covered faces, a search twice as long from another seed found one lower by over 0.1 eV for 29 (18%), by 1.12 eV at most, and only a higher one for 25. It found one for 1 of the 2 that had none.", "In 14 random cases with no spin in the narrower cells, VASP's r²SCAN+rVV10 gave the saddles' heights over their two ends within 0.008 eV of this program's on average (1.0% of their mean size), and 0.04 eV at worst."], "outcome": "The top is a saddle that was converged on DFT's forces, with a negative curvature along its mode. DFT relaxations from its two sides gave the structures before and after it. Those could stop at 0.05 eV/Å, so either may be a shelf and no true minimum.", "top_above_the_reactants_eV": {"covered": {"rev-vdW-DF2": 1.01, "r²SCAN+rVV10": 1.16, "optB88-vdW": 1.04, "RPBE": 1.04, "range": "0.15 eV, 14% of their mean size (0.15 eV without RPBE)"}}, "rise_of_the_top_from_the_clean_face_eV": {"rev-vdW-DF2": 0.02, "r²SCAN+rVV10": 0.02, "optB88-vdW": 0.04, "RPBE": 0.24, "range": "0.22 eV, of values near zero (0.02 eV without RPBE)", "signs": "too near zero to tell"}, "rates": {"about": "By transition-state theory, at kT/h over the highest in free energy of the top and the two sides, with no tunnelling, diffusion or count of equivalent paths. Where two fragments meet, a constant is per site, and is to be multiplied by both coverages. The adsorbate's atoms vibrate harmonically on a rigid slab, with imaginary modes and those under 50 cm⁻¹ raised to that, which understates the entropy of what is loosely bound. They leave out the layer's own vibrations and the entropy of its arrangements. The products apart have no energy here, so no rise to them is counted.", "°C": [200, 300, 400], "forward": {"rev-vdW-DF2_zero_point_change_to_the_top_eV": -0.07, "rev-vdW-DF2_prefactor_over_the_top_at_300_°C_per_s": "4.9e+12", "log10_rate_constant_per_s": {"rev-vdW-DF2": [2.7, 4.5, 5.7], "r²SCAN+rVV10": [1.0, 3.1, 4.6], "optB88-vdW": [2.3, 4.2, 5.5], "RPBE": [2.3, 4.2, 5.5], "range": [1.7, 1.4, 1.1], "range_without_RPBE": [1.7, 1.4, 1.1]}}}, "in_rev-vdW-DF2": {"apart": {"PtCl2(CO)2*": "Pt to 1 Pt and 1 Si; C to 1 Si; Cl to 1 Pt (×2)", "H*": "H to 1 Si"}, "along_the_path": {"before": {"eV_against_the_top_on_the_structures_mesh": -0.06, "parting_Pt1–Cl7_Å": 2.6, "forming_Cl7–H8_Å": 2.28, "bonded": "Pt to 1 Pt and 1 Si; C to 1 Si; Cl to 1 Pt (×2); H to 1 Pt"}, "top": {"eV_against_the_top_on_the_structures_mesh": 0.0, "parting_Pt1–Cl7_Å": 2.77, "forming_Cl7–H8_Å": 1.77, "bonded": "Pt to 1 Pt and 1 Si; C to 1 Si; Cl to 1 Pt; H to 1 Pt"}, "after": {"eV_against_the_top_on_the_structures_mesh": -0.27, "parting_Pt1–Cl7_Å": 3.97, "forming_Cl7–H8_Å": 1.32, "bonded": "Pt to 1 Pt and 1 Si; C to 1 Si; Cl to 1 Pt"}}, "at_the_top": {"bonds_to_the_slab_Å": {"Pt1–Si(s)": [2.41], "Pt1–Pt(s)": [2.78], "C2–Si(s)": [1.92], "Cl6–Pt(s)": [2.62], "H8–Pt(s)": [1.7]}, "own_bonds_Å": {"Pt1–C2": 2.12, "C2–O3": 1.18, "Pt1–C4": 1.9, "C4–O5": 1.15, "Pt1–Cl6": 2.62, "Pt1–Cl7": 2.77}, "bader_charge_e": -1.2, "bader_charges_e": {"Pt1": 0.14, "C2": 0.45, "O3": -1.05, "C4": 1.08, "O5": -1.07, "Cl6": -0.45, "Cl7": -0.46, "H8": 0.17}, "work_function_eV": {"the_layer_alone": 4.96, "with_it": 5.33}, "wavenumbers_cm-1": "67i 43 57 62 72 86 92 109 119 145 160 172 235 322 395 416 439 451 534 595 623 1135 1783 2067", "to_the_nearest_spectators_Å": ["Cl7–H(l) 2.86", "Cl6–H(l) 2.86", "Cl6–H(l) 3.23"], "structure_Å": "Pt1 0.00 0.00 1.59; C2 -1.66 -1.32 1.71; O3 -2.13 -1.63 2.74; C4 -0.26 0.70 3.34; O5 -0.45 1.19 4.35; Cl6 1.25 -2.30 1.64; Cl7 2.42 1.30 1.95; H8 3.56 1.11 0.60; Pt(s) -0.06 -0.48 -1.15; Si(s) -0.93 1.55 -0.01; Si(s) -2.02 -1.70 -0.14; Pt(s) 2.08 -2.58 -0.83; Pt(s) 4.18 0.96 -0.97; H(l) 1.99 4.08 1.43; H(l) 3.89 -1.22 1.49; H(l) 3.06 -4.97 1.43"}}, "doubts": ["Some of these results are doubtful; see the notes after them."], "notes_on_the_results": {"doubts": ["PtCl2(CO)2* has a pose 0.25 eV lower in rev-vdW-DF2 that counts as broken, though its Pt–Cl distance is only 2.92 Å, so its energy depends on where a bond is taken to end.", "In rev-vdW-DF2 3 of 6 starts of PtCl2(CO)2* didn't stay as they were. The lowest of those became PtCl(CO)2* + Cl*, 0.35 eV below the given state, which may be short-lived.", "On PET-MAD 14 of 56 starts of PtCl2(CO)2* broke up, so it may split where it reaches the slab, as most of those starts put it in a ready hole in the layer. Its state is only the lowest that stayed whole."]}, "run_times": ["a search for a fragment's layers with the learned potential PET-MAD (133 atoms): 5,691 s on 16 vCPUs (AMD EPYC).", "anneals by molecular dynamics, and relaxations with a learned potential, and not DFT (100 atoms): 104 s on one shared H100.", "relaxations with a learned potential, and not DFT (100 atoms): 1 s on one shared H100.", "rev-vdW-DF2 relaxation of a slab in our DFT code, 4 runs (100 atoms): 81 to 150 s each on 16 vCPUs (AMD EPYC).", "rev-vdW-DF2 single point on a slab in our DFT code, with a search for lower electronic states, 4 runs (100 to 108 atoms): 39 to 502 s each on 16 vCPUs (AMD EPYC, Intel Xeon).", "a search for a fragment's poses with the learned potential PET-MAD (103 atoms): 3,797 s on 16 vCPUs (Intel Xeon).", "a search for a step's saddles with the learned potential PET-MAD, 2 runs (104 to 108 atoms): 2,478 to 3,310 s each on 16 vCPUs (Intel Xeon).", "a search for a fragment's poses among spectators with the learned potential PET-MAD (107 atoms): 1,365 s on 16 vCPUs (Intel Xeon).", "rev-vdW-DF2 search for a saddle and its ends in our DFT code, with the learned potential PET-MAD choosing the steps (108 atoms): 884 s on 16 vCPUs (AMD EPYC).", "r²SCAN+rVV10 single point on a slab in our DFT code, with a search for lower electronic states, 2 runs (100 to 108 atoms): 139 to 158 s each on 16 vCPUs (AMD EPYC).", "optB88-vdW single point on a slab in our DFT code, with a search for lower electronic states, 2 runs (100 to 108 atoms): 55 to 108 s each on 16 vCPUs (AMD EPYC, Intel Xeon).", "RPBE single point on a slab in our DFT code, with a search for lower electronic states, 2 runs (100 to 108 atoms): 38 to 44 s each on 16 vCPUs (AMD EPYC, Intel Xeon).", "rev-vdW-DF2 force constants of an adsorbate by finite differences in our DFT code, 2 runs (108 atoms): 702 to 889 s each on 16 vCPUs (Intel Xeon)."]}